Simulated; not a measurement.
{"formula": "KTl2AsBr6", "space_group": "R-3", "property": "band gap", "method": {"name": "HSE06, without phonons or spin–orbit coupling, but for the values that name the coupling", "program": "dft", "known_error": "In our tests on 150 semiconductors to which it gave 1 to 4 eV, HSE06 missed the measured gap by 0.3 eV on average, and was up to about 1 eV too narrow in ionic ones."}, "notes": ["The change that spin–orbit coupling makes to the gap is from HSE06 made self-consistent with it.", "In our tests on five halides of Tl or Pb, HSE06's gap with the coupling was 0.4 to 1.0 eV narrower than the measured one.", "Coordinates of k are in the reciprocal axes of the conventional cell."], "structure": {"cell": {"a": 8.239, "c": 17.411}, "sites": [["K", "3a", 0, 0, 0], ["Tl", "6c", 0, 0, 0.2655], ["As", "3b", 0, 0, 0.5], ["Br", "18f", 0.0427, 0.2818, 0.5874]], "relaxed_in": "r²SCAN+rVV10", "starting_structure": "a calculated one from the Alexandria database"}, "values": {"band_gap_eV": 3.62, "gap_type": "indirect", "valence_top_at": "zone-boundary point k = (0, 0, 1.5)", "conduction_bottom_at": "zone-boundary point k = (0.5, 0, 0.5)", "least_direct_gap_eV": 3.86, "least_direct_gap_at": "zone-boundary point k = (0.5, 0, 0.5)", "band_gap_with_spin_orbit_eV": 3.51, "least_direct_gap_with_spin_orbit_eV": 3.75}, "ground_state": {"method": "r²SCAN+rVV10", "program": "dft", "energy_above_hull_meV_per_atom": 46, "band_gap_eV": 3.14, "band_gap_with_spin_orbit_eV": 3.02, "magnetic_order": "none"}, "notes_on_the_results": {"notes": ["The remaining notes are on the crystal's structure and ground state.", "The crystal's relaxation began in space group R3 with 10 atoms in the primitive cell, and ended within 0.03 Å of the higher symmetry of space group R-3."]}, "run_times": {"this_property": ["HSE06 single point with band energies, 2 runs (10 atoms): 13 s (16 k-points, bands at 2 k-points) and 17 s (3×3×3 k-mesh, bands at 5 k-points) on 16 vCPUs (AMD EPYC).", "HSE06+SOC single point with band energies (10 atoms, 16 k-points, bands at 2 k-points): 4.2 min on 16 vCPUs (Intel Xeon).", "Together these used 75 vCPU-minutes."]}}